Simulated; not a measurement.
{"formula": "RbTl3Cl4", "space_group": "Cmmm", "property": "electric field gradients and quadrupole couplings", "method": {"name": "r²SCAN+rVV10", "program": "dft", "known_error": "In our tests on 74 crystals, 83 quadrupole couplings of various elements lay typically 10% from the measured ones, and within 25% four times in five, though small ones can be far off."}, "notes": ["The gradients are for atoms at rest. Vzz is the tensor's principal value of largest size. A coupling is the size of eQVzz/h, for the isotope's tabulated quadrupole moment Q (Stone, IAEA, INDC(NDS)-0833, 2021). A site's number counts its element's sites in the structure's order.", "Spin–orbit coupling is left out, which can move the gradients at and beside Tl. In our tests it moved some heavy elements' by next to nothing, and Bi's in Bi₂Se₃ by over half.", "We haven't compared a gradient at Tl1 and Tl2 with measurement, so the known error doesn't cover it.", "The remaining notes are on the crystal's structure and ground state.", "Without spin–orbit coupling, the gap in r²SCAN+rVV10 of a halide of Tl or Pb is typically about 10% too narrow.", "With spin–orbit coupling a gap in r²SCAN+rVV10 is usually too narrow, so it needn't be nearer the real one than the gap without."], "values": {"sites": {"Rb": {"Vzz_1e21_V_per_m2": 0.3, "asymmetry": 0.74, "isotope": "87Rb", "quadrupole_coupling_size_MHz": 0.958, "highest_NQR_line_MHz": 0.521}, "Tl1": {"Vzz_1e21_V_per_m2": -0.46, "asymmetry": 0.44}, "Tl2": {"Vzz_1e21_V_per_m2": -0.49, "asymmetry": 0.39}, "Cl1": {"Vzz_1e21_V_per_m2": 1.6, "asymmetry": 0.06, "Vzz_axis": "along b (towards a neighbouring Tl)", "isotope": "35Cl", "quadrupole_coupling_size_MHz": 3.15, "highest_NQR_line_MHz": 1.58}, "Cl2": {"Vzz_1e21_V_per_m2": -1.56, "asymmetry": 0.0, "Vzz_axis": "along b (along its bonds to Rb and Tl)", "isotope": "35Cl", "quadrupole_coupling_size_MHz": 3.09, "highest_NQR_line_MHz": 1.54}}}, "structure": {"cell": {"a": 9.059, "b": 12.809, "c": 4.532}, "sites": [["Rb", "2a", 0, 0, 0], ["Tl", "2b", 0.5, 0, 0], ["Tl", "4f", 0.25, 0.25, 0.5], ["Cl", "4h", 0.2524, 0, 0.5], ["Cl", "4i", 0, 0.2509, 0]], "relaxed_in": "r²SCAN+rVV10", "starting_structure": "a calculated one from the Alexandria database"}, "ground_state": {"method": "r²SCAN+rVV10", "program": "dft", "energy_above_hull_meV_per_atom": 31, "magnetic_order": "none"}, "notes_on_the_results": {"notes": ["By Löwdin's projections, Cl1's p orbital along the axis of Vzz holds 1.82 electrons, and the two across it 1.87 each on average; Cl2's p orbital along the axis of Vzz holds 1.87 electrons, and the two across it 1.82 each on average. These counts move charge from anions to cations, so they compare only between sites with like neighbours, and to about 0.03 electron. In our tests an imbalance of under 0.2 electron followed the gradient poorly."]}, "run_times": {"this_property": ["r²SCAN+rVV10 single point with electric field gradients (8 atoms, 128 k-points): 24 s on 4 vCPUs (Intel Xeon).", "r²SCAN+rVV10 single point (8 atoms, 128 k-points): 22 s on 4 vCPUs (Intel Xeon).", "Together these used 3.1 vCPU-minutes."]}}